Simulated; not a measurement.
{"formula": "HfCo4In", "space_group": "F-43m", "property": "optical response and colour of a metal", "method": {"name": "r²SCAN", "program": "dft", "known_error": "In our tests on 21 metals, its reflectance near 633 nm missed the measured one by 4 percentage points in the median, but by 19 to 28 in copper, TiN and AuAl₂, and in an earlier test by 38 in VN."}, "notes": ["The spectrum is that of independent particles, without local fields or spin–orbit coupling. The free electrons' damping isn't calculated, but taken as 0.1 eV. The transitions between bands are smeared by 0.1 eV, and their lifetimes, which would smooth peaks and dips, are left out.", "A reflectance is a flat surface's at normal incidence, and the colour is that of its mirror reflection in daylight. They and ε are means over polarisations. The film is free-standing and has that mean ε, and the sunlight is AM1.5G. The sphere is far smaller than the wavelength, and a value for a range is a mean over photon energy. The dip is the lowest clear local minimum from 390 to 750 nm, and its place is only rough.", "These are the figures of the magnetic order that is given, and can change much with that order. The plasma energy and colour can be far off if the moments are false.", "The lowest plasmon is taken as the first energy at which ε₁ rises through zero with an ε₂ under 2, or under 5 if that zero is sharp. The strongest peak of energy loss can lie far higher. Over 8 eV ε₁ often grazes zero, so the plasmon can be many eV wide, and another zero could have counted. Its energy hasn't been tested against measurement.", "The remaining notes are on the crystal's structure and ground state.", "r²SCAN puts the magnetic metals Cr, Fe and Co too low in energy beside many of their compounds, so one that has been made can seem unstable, most of all where that element is among its competing phases.", "r²SCAN can give a metal moments that are too large, or that the real one lacks, and can choose the wrong order."], "structure": {"cell": {"a": 6.916}, "sites": [["Hf", "4a", 0, 0, 0], ["Co", "16e", 0.6262, 0.6262, 0.6262], ["In", "4c", 0.25, 0.25, 0.25]], "relaxed_in": "r²SCAN", "starting_structure": "a calculated one from the Alexandria database"}, "values": {"unscreened_plasma_energy_of_free_electrons_eV": 3.2, "lowest_plasmon_eV": 15.86, "interband_onset_eV": null, "reflectance_percent": {"450 nm": 55, "550 nm": 59, "633 nm": 62, "650 nm": 61}, "permittivity_at_633_nm": {"ε1": -2.5, "ε2": 30}, "dip_in_reflectance": {"wavelength_nm": 390, "reflectance_percent": 50}, "interband_ε2": {"0.5 eV": 39, "0.75 eV": 45, "1 eV": 43, "1.25 eV": 36, "1.5 eV": 39, "2 eV": 30, "3 eV": 15, "5 eV": 9.2}, "plasmonic_quality_−ε1/ε2_at_633_nm": 0.08, "colour_CIELAB": {"L*": 81, "a*": 2, "b*": 4, "C*": 4}, "sunlight_absorbed_by_an_opaque_piece_percent": 40, "daylight_through_a_10_nm_film_percent": 18, "absorption_of_a_small_sphere_in_water_um2_per_um3": {"400 to 700 nm": 13, "700 to 1350 nm": 3.5}, "mean_interband_ε2_from_800_to_2500_nm": 41}, "ground_state": {"method": "r²SCAN", "program": "dft", "energy_above_hull_meV_per_atom": 39, "magnetic_order": "ferromagnetic"}, "notes_on_the_results": {"notes": ["The mean ε₁ first rises through zero at 0.47 eV, but with an ε₂ of 48 that is too damped to count as a plasmon. The lowest zero that is sharp, or has little loss, is the plasmon at 15.86 eV.", "The mean ε₂ of the transitions between bands is already over 1 at 0.3 eV, the lowest energy that is looked at, so no onset is given. A clear window, in which it stays under 1 just above the plasmon, is looked for only where the plasmon lies under 5 eV.", "The absorption of a small sphere of it in water has no strong, clear peak between 0.5 and 5 eV, but rises to 57 μm² per μm³ by 5 eV. The sphere's plasmon needs ε₁ near −3.5 and a small ε₂."]}, "run_times": {"this_property": ["r²SCAN single point with independent-particle optics (6 atoms, 10×10×10 k-mesh, 110 bands, k·p interpolation between the k-points, spin-polarised): 95 s on 4 vCPUs (AMD EPYC)."]}}